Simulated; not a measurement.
{"formula": "C7H6O5", "space_group": "P2_1/c", "property": "orbital make-up of the electronic states", "method": {"name": "r²SCAN+rVV10, with Löwdin's projections of the states", "program": "our DFT code", "known_error": "In our tests on 61 crystals, our DFT code and VASP agreed within 0.05 eV on a centre and 1 point on a share nine times in ten, but another choice of orbitals often changes a share by 10 to 60% of itself, and typically moves a centre by 0.1 eV, or by 0.3 for an early metal's d and 0.7 for a metal's p."}, "notes": ["Our DFT code projects the states on free atoms' orbitals, made orthogonal by Löwdin's method, and our own script averages over energy, so counts and shares are approximate.", "A shell's centre is the mean energy of the middle 80% of its filled states, over all its element's atoms, and its marks are the means around their 10% and 90% points. Its count includes its share of the bonds, so a formally empty shell has one too.", "Energies are from the valence-band top, and states are counted down to −12 eV. A shell may have gaps between its marks, so its centre is a mean and needn't be a level. Weight in a distant band can pull a mark far out, and the centre too.", "The shares of the highest filled and the lowest empty state are means over any states that are degenerate with them. Those within 0.3 eV can differ, since a flatter band nearby can outweigh that state.", "The rest of the states lies in shells that aren't named, such as most elements' outer s, or in no orbital, as between the atoms.", "The remaining notes are on the crystal's structure and ground state.", "In a crystal of molecules, the gap in r²SCAN+rVV10 was typically 35 to 45% narrower than by G₀W₀ in our tests."], "caution": "Some of these results are doubtful; see the notes after them.", "values": {"filled_shells": {"C 2p": {"electrons_per_atom": 2.5, "centre_eV": -5.43, "lower_mark_eV": -9.9, "upper_mark_eV": -0.7}, "H 1s": {"electrons_per_atom": 0.5, "centre_eV": -7.38, "lower_mark_eV": -11.0, "upper_mark_eV": -3.9}, "O 2p": {"electrons_per_atom": 4.6, "centre_eV": -5.1, "lower_mark_eV": -9.6, "upper_mark_eV": -1.9}}, "shares_within_0.3_eV_of_the_valence_band_top_percent": {"C 2p": 59, "O 2p": 39, "the rest": 2}, "shares_within_0.3_eV_of_the_conduction_band_bottom_percent": {"C 2p": 72, "O 2p": 22, "the rest": 5}, "shares_of_the_highest_filled_state_percent": {"C 2p": 60, "O 2p": 38, "the rest": 2}, "shares_of_the_lowest_empty_state_percent": {"C 2p": 71, "O 2p": 22, "the rest": 7}}, "structure": {"cell": {"a": 5.39, "b": 4.879, "c": 24.439, "beta": 102.7}, "sites": [["C", "4e", 0.0425, 0.1239, 0.3676], ["C", "4e", 0.1173, 0.1763, 0.9082], ["C", "4e", 0.1653, 0.0994, 0.3228], ["C", "4e", 0.3211, 0.4966, 0.4043], ["C", "4e", 0.3652, 0.2259, 0.8192], ["C", "4e", 0.4043, 0.7112, 0.446], ["C", "4e", 0.4454, 0.4695, 0.3601], ["H", "4e", 0.0424, 0.199, 0.7091], ["H", "4e", 0.0206, 0.1538, 0.9424], ["H", "4e", 0.2237, 0.442, 0.1014], ["H", "4e", 0.3339, 0.607, 0.0102], ["H", "4e", 0.4739, 0.0726, 0.2592], ["H", "4e", 0.3974, 0.1004, 0.1434], ["O", "4e", 0.0936, -0.0886, 0.2822], ["O", "4e", 0.1467, 0.4406, 0.1343], ["O", "4e", 0.2677, 0.7359, 0.4841], ["O", "4e", 0.4091, 0.137, 0.5537], ["O", "4e", 0.4765, 0.2399, 0.7742]], "relaxed_in": "r²SCAN+rVV10", "starting_structure": "a measured one from the Crystallography Open Database"}, "ground_state": {"method": "r²SCAN+rVV10", "program": "our DFT code", "energy_above_hull_meV_per_atom": 168, "magnetic_order": "none"}, "notes_on_the_results": {"notes": ["What a shell has below the lowest energy that is counted, as in the 2s bands of N, O and F, is left out, so its count can be short. That limit may run through a band here, so the marks and centres of H 1s may depend on it.", "The remaining notes are on the crystal's structure and ground state.", "The crystal's relaxation moved far from the starting structure.", "Its volume ends 6% smaller and its cell's b ends 7% shorter than in the measured structure from which it began. The calculation leaves out thermal and zero-point expansion."]}, "run_times": {"this_property": ["Our DFT code, r²SCAN+rVV10 single point with density of states (72 atoms, 75 k-points, 396-point k-mesh for the density of states): 3.7 min on 16 vCPUs (Intel Xeon)."]}}